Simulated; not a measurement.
{"formula": "Ba2YTiO6", "space_group": "Fm-3m", "property": "band gap", "method": {"name": "HSE06, without phonons or spin–orbit coupling", "program": "dft", "known_error": "In our tests HSE06 and r²SCAN disagreed on which magnets are half-metals, as on Co₂MnSi and Co₂FeSi, and we have no test of one spin's gap against measurement."}, "notes": ["HSE06 exaggerates a metal's splitting of the spins, and can make a half-metal of one that really has no such gap, or no moments.", "The calculation keeps the crystal's symmetry, so it could miss a gap that needs orbitals or charges to order, or atoms to pair.", "The remaining notes are on the crystal's structure and ground state.", "r²SCAN can give a metal moments that are too large, or that the real one lacks, and can choose the wrong order."], "caution": "The crystal's structure or ground state is in some doubt; see the notes after the results.", "values": {"band_gap_eV": 0.0, "gap_of_one_spin_eV": 5.14, "sizes_of_the_largest_moments_within_atomic_spheres_μB": {"O": 0.18}}, "structure": {"cell": {"a": 8.39}, "sites": [["Ba", "8c", 0.25, 0.25, 0.25], ["Y", "4a", 0, 0, 0], ["Ti", "4b", 0.5, 0.5, 0.5], ["O", "24e", 0.2659, 0, 0]], "relaxed_in": "r²SCAN", "starting_structure": "a calculated one from the Alexandria database"}, "ground_state": {"method": "r²SCAN", "program": "dft", "energy_above_hull_meV_per_atom": 74, "band_gap_eV": 0.0, "magnetic_order": "ferromagnetic"}, "notes_on_the_results": {"notes": ["It is a half-metal in HSE06: the majority spin has a gap of 5.14 eV, with the Fermi level about 0.6 eV above the gap's lower edge.", "In r²SCAN it is a half-metal too.", "The remaining notes are on the crystal's structure and ground state.", "The crystal's carriers and moments are those of holes in its anions' p bands. A functional without exact exchange spreads such holes too far, and so can a hybrid on the same symmetric structure. A real crystal would probably trap them, on single anions or in bonds between two, and not be a magnetic metal."]}, "run_times": {"this_property": ["HSE06 single point with band energies (10 atoms, 5×5×5 k-mesh, bands at 5 k-points, spin-polarised): 31 s on 16 vCPUs (AMD EPYC).", "PBEsol+U single point (10 atoms, 16 k-points, spin-polarised): 5 s on 4 vCPUs (AMD EPYC).", "HSE06 single point (10 atoms, 5×5×5 k-mesh, spin-polarised): 19 s on 16 vCPUs (AMD EPYC).", "Together these used 14 vCPU-minutes."]}}